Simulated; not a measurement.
{"formula": "ZrFeZn2", "space_group": "Cmcm", "property": "Bader charges", "method": {"name": "r²SCAN, with Bader's analysis of the density", "program": "our DFT code", "known_error": "In our tests on over 100 crystals, our DFT code's and VASP's mean charges of an element differed by 0.01 e in the median, and by about 0.3 e at most, in perchlorates, where our DFT code's match a calculation with all the electrons."}, "notes": ["A Bader charge is not an oxidation state: in a salt it's usually smaller, and in an alloy it also counts how the atoms share the space.", "Our own script averages the atoms' charges, and gives any maximum of the density on a bond between two like atoms of a non-metal or metalloid to those atoms.", "Electrons between the atoms, as in an electride, count as an atom's unless the density has a maximum there.", "The remaining notes are on the crystal's structure and ground state.", "r²SCAN puts the magnetic metals Cr, Fe and Co too low in energy beside many of their compounds, so one that has been made can seem unstable, most of all where that element is among its competing phases.", "r²SCAN can give a metal moments that are too large, or that the real one lacks, and can choose the wrong order."], "caution": "The crystal's structure or ground state is in some doubt; see the notes after the results.", "values": {"mean_charges_e": {"Zr": 1.43, "Fe": -0.45, "Zn": -0.49}, "mean_basin_volumes_Å3": {"Zr": 15.4, "Fe": 15.8, "Zn": 15.9}}, "structure": {"cell": {"a": 4.263, "b": 9.43, "c": 6.259}, "sites": [["Zr", "4c", 0, 0.0899, 0.25], ["Fe", "4c", 0, 0.7948, 0.25], ["Zn", "8f", 0, 0.3749, 0.0558]], "relaxed_in": "r²SCAN", "starting_structure": "a guess, made by putting other elements into a known structure and scaling its cell"}, "ground_state": {"method": "r²SCAN", "program": "our DFT code", "energy_above_hull_meV_per_atom": 180, "magnetic_order": "antiferromagnetic"}, "notes_on_the_results": {"notes": ["The remaining notes are on the crystal's structure and ground state.", "The crystal's relaxation moved far from the starting structure."]}, "run_times": {"this_property": ["Our DFT code, r²SCAN single point with Bader charges (16 atoms, 400 k-points, spin-polarised): 60 s on 16 vCPUs (AMD EPYC)."]}}